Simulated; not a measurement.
{"formula": "Ca2AuSn", "space_group": "Fm-3m", "property": "Mössbauer parameters", "of": {"nucleus": "197Au"}, "method": {"name": "r²SCAN", "program": "dft", "known_error": "In our tests on ten salts, and no alloy, its splittings missed the measured ones by 0.4 mm/s on average, and by as much where they were small."}, "notes": ["The parameters are for atoms at rest. They are calculated with harder PAW data than usual. Velocities are for the γ ray of 77.3 keV.", "The line was fitted to shifts from −1.47 to +2.45 mm/s, so one outside that range may be further off.", "The values leave out spin–orbit coupling."], "caution": "The crystal's structure or ground state is in some doubt; see the notes after the results.", "structure": {"cell": {"a": 7.45}, "sites": [["Ca", "8c", 0.25, 0.25, 0.25], ["Au", "4a", 0, 0, 0], ["Sn", "4b", 0.5, 0.5, 0.5]], "relaxed_in": "r²SCAN", "starting_structure": "a calculated one from the Alexandria database"}, "values": {"sites": {"Au": {"isomer_shift_mm_per_s": null, "quadrupole_splitting_mm_per_s": 0}}}, "ground_state": {"method": "r²SCAN", "program": "dft", "energy_above_hull_meV_per_atom": 50, "magnetic_order": "none"}, "notes_on_the_results": {"notes": ["At Au the isomer shift comes out as +4.92 mm/s.", "By Löwdin's projections, Au's d orbitals hold 9.73 electrons. These counts move charge from anions to cations, so they compare only between sites with like neighbours, and to about 0.03 electron.", "The isomer shift is against a source in Pt, from the density at the nucleus by a straight line that is fitted to the measured shifts of 12 sites. It misses those by nearly a fifth of their range, so the shift isn't given as a value.", "The remaining notes are on the crystal's structure and ground state.", "Another structure of this formula, one from Alexandria in space group P4/mmm, lies 14 meV per atom below the crystal."]}, "run_times": {"this_property": ["r²SCAN single point with electric field gradients, 2 runs (4 atoms, 800 eV cutoff): 44 s (16×16×16 k-mesh) and 90 s (21×21×21 k-mesh) on 4 vCPUs (Intel Xeon).", "r²SCAN single point (4 atoms, 13×13×13 k-mesh): 16 s on 4 vCPUs (Intel Xeon).", "Together these used 10 vCPU-minutes."]}}